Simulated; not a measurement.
{"formula": "Cs3NaNp2O9", "space_group": "P-3m1", "property": "band gap", "method": {"name": "HSE06, without phonons or spin–orbit coupling, but for the values that name the coupling", "program": "dft", "known_error": "In our three tests on gaps that end in an empty f level, HSE06 without spin–orbit coupling lay 0 to 1.1 eV above the measured optical gap."}, "notes": ["The change that spin–orbit coupling makes to the gap is from HSE06 made self-consistent with it."], "structure": {"cell": {"a": 6.277, "c": 7.759}, "sites": [["Cs", "1a", 0, 0, 0], ["Cs", "2d", "1/3", "2/3", 0.3513], ["Na", "1b", 0, 0, 0.5], ["Np", "2d", "1/3", "2/3", 0.8478], ["O", "3e", 0.5, 0, 0], ["O", "6i", 0.1888, 0.8112, 0.704]], "relaxed_in": "r²SCAN", "starting_structure": "a calculated one from the Alexandria database"}, "values": {"band_gap_eV": 2.78, "gap_type": "direct", "valence_top_at": "A", "conduction_bottom_at": "A", "least_direct_gap_eV": 2.78, "band_gap_with_spin_orbit_eV": 2.09, "least_direct_gap_with_spin_orbit_eV": 2.09}, "ground_state": {"method": "r²SCAN", "program": "dft", "energy_above_hull_meV_per_atom": 85, "band_gap_eV": 1.15, "band_gap_with_spin_orbit_eV": 0.62, "magnetic_order": "none"}, "run_times": {"this_property": ["HSE06 single point with band energies (15 atoms, 72 k-points, bands at 4 k-points): 99 s on 16 vCPUs (Intel Xeon).", "HSE06 single point (15 atoms, 18 k-points): 25 s on 16 vCPUs (Intel Xeon).", "HSE06+SOC single point (15 atoms, 18 k-points): 2.8 min on 16 vCPUs (Intel Xeon).", "Together these used 78 vCPU-minutes."]}}